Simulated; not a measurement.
{"formula": "CdInCrO4", "space_group": "Imma", "property": "refractive index and optical absorption", "method": {"name": "r²SCAN+U by independent particles, moved to HSE06's gap, without excitons, local fields, phonons or spin–orbit coupling", "program": "dft", "known_error": "We have no test on magnets, and in our tests on 54 other crystals with direct gaps over 1.2 eV, it missed the refractive index measured below the gap by 3% on average."}, "notes": ["In a magnet one shift for all transitions is crude, and those within an ion's own shell, which colour many such crystals, are missing.", "Spin–orbit coupling, which is left out, may change the gap and this spectrum.", "The onsets share the error of HSE06's gap. In our tests on 44 magnetic insulators of 3d metals, HSE06 missed the measured gap, mostly an edge of absorption, by 0.7 eV on average, and was usually too wide.", "The remaining notes are on the crystal's structure and ground state.", "In our tests on oxides, the gap in r²SCAN with a U missed measured ones by 0.5 eV on average, and was about as often too wide as too narrow.", "r²SCAN+U can choose the wrong magnetic order, or give one to a crystal that really has none."], "structure": {"cell": {"a": 6.17, "b": 6.395, "c": 8.973}, "sites": [["Cd", "4e", 0, 0.25, 0.6282], ["In", "4a", 0, 0, 0], ["Cr", "4c", 0.25, 0.25, 0.25], ["O", "8h", 0, 0.0422, 0.2424], ["O", "8i", 0.2308, 0.25, 0.0259]], "relaxed_in": "r²SCAN+U (U = 1 eV on Cr)", "starting_structure": "a calculated one from the Alexandria database"}, "values": {"refractive_index_at_long_wavelengths": 2.04, "electronic_permittivity": 4.16, "refractive_index_at_589_nm": 2.1, "refractive_index_at_589_nm_by_polarisation": {"along a": 2.09, "along b": 2.11, "along c": 2.09}, "birefringence_at_long_wavelengths": 0.015, "birefringence_at_589_nm": 0.022, "abbe_number": 23, "onset_of_direct_absorption_at_1_per_μm_eV": 3.76, "onset_above_band_gap_eV": 0.88, "onset_of_direct_absorption_at_10_per_μm_eV": 4.24, "direct_absorption_at_589_nm_per_μm": 0, "efficiency_of_an_ideal_solar_cell_0.5_μm_thick_by_direct_absorption_percent": 0.9}, "ground_state": {"method": "r²SCAN+U", "program": "dft", "energy_above_hull_meV_per_atom": 30, "magnetic_order": "antiferromagnetic"}, "notes_on_the_results": {"notes": ["Every transition is moved up by 1.16 eV, which makes the least direct gap 2.92 eV, as in HSE06. The band gap in HSE06 is 2.88 eV, and without phonons nothing is absorbed between the two.", "The transition across r²SCAN+U's least direct gap is forbidden or nearly so: its Kane energy 2|p|²/m is under 0.01 eV. The first transition at that point whose mean Kane energy is 1 eV or more lies 0.94 eV higher.", "Direct absorption that is under 1 per μm, but can still matter in a thick piece, begins at the least direct gap of 2.92 eV.", "Some polarisation reaches 1 per μm at 3.69 eV, and at 3.84 eV all of them do, a spread of 0.15 eV. By axis, it is first reached at 3.84 eV along a, 3.69 eV along b and 3.77 eV along c.", "Up to 10 eV, the mean ε₂, smoothed by 0.1 eV, has a peak of 5.3 at 7.3 eV.", "Sunlight (AM1.5G) offers 2.6 mA/cm² above the band gap of 2.88 eV, of which a film 500 nm thick on a mirror, with no reflection at its front, absorbs 0.4. With only the radiative loss of a perfect absorber with that gap, a film's efficiency would be 0.9%."]}, "run_times": {"this_property": ["HSE06 single point with band energies (28 atoms, 24 k-points, bands at 5 k-points, spin-polarised): 2.0 min on 16 vCPUs (Intel Xeon).", "r²SCAN+U single point with independent-particle optics (28 atoms, 108 k-points, 241 bands, k·p interpolation between the k-points, spin-polarised): 1.7 min on 16 vCPUs (Intel Xeon).", "r²SCAN+U single point with independent-particle optics (28 atoms, 108 k-points, 1 k-point for the optics, 59 empty bands, spin-polarised): 62 s on 16 vCPUs (Intel Xeon).", "Together these used 75 vCPU-minutes."]}}